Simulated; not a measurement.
{"formula": "Nb2PtSe6", "space_group": "C2/m", "property": "orbital make-up of the electronic states", "method": {"name": "r²SCAN+rVV10, with Löwdin's projections of the states", "program": "our DFT code", "known_error": "In our tests on 61 crystals, our DFT code and VASP agreed within 0.05 eV on a centre and 1 point on a share nine times in ten, but another choice of orbitals often changes a share by 10 to 60% of itself, and typically moves a centre by 0.1 eV, or by 0.3 for an early metal's d and 0.7 for a metal's p."}, "notes": ["Our DFT code projects the states on free atoms' orbitals, made orthogonal by Löwdin's method, and our own script averages over energy, so counts and shares are approximate.", "A shell's centre is the mean energy of the middle 80% of its filled states, over all its element's atoms, and its marks are the means around their 10% and 90% points. Its count includes its share of the bonds, so a formally empty shell has one too.", "Energies are from the Fermi level, and states are counted down to −12 eV, or −17 for Nb 4d and Se 4p. A shell may have gaps between its marks, so its centre is a mean and needn't be a level. Weight in a distant band can pull a mark far out, and the centre too.", "Densities of states are of both spins, and are converged to about 5%, except beside narrow peaks and in dips. Those at the Fermi level are averaged over about 0.1 eV, so beside a steep edge they take in its tail.", "The rest of the states lies in shells that aren't named, such as most elements' outer s, or in no orbital, as between the atoms. Most metals' empty p shells aren't projected on, so their neighbours' counts and shares take in part of that weight.", "These states are calculated without spin–orbit coupling, which would split Pt 5d and Se 4p."], "caution": "The crystal's structure or ground state is in some doubt; see the notes after the results.", "structure": {"cell": {"a": 13.442, "b": 3.565, "c": 8.681, "beta": 105.68}, "sites": [["Pt", "2a", 0, 0, 0], ["Nb", "4i", 0.3165, 0, 0.6427], ["Se", "4i", 0.0337, 0, 0.3], ["Se", "4i", 0.3206, 0, 0.3471], ["Se", "4i", 0.3642, 0, 0.9622]], "relaxed_in": "r²SCAN+rVV10", "starting_structure": "a calculated one from the Alexandria database"}, "values": {"filled_shells": {"Pt 5d": {"electrons_per_atom": 8.4, "centre_eV": -3.95, "lower_mark_eV": -5.5, "upper_mark_eV": -1.5}, "Nb 4d": {"electrons_per_atom": 4.0, "centre_eV": -2.88, "lower_mark_eV": null, "upper_mark_eV": -0.4}, "Se 4p": {"electrons_per_atom": 4.3, "centre_eV": -3.14, "lower_mark_eV": -5.4, "upper_mark_eV": -0.9}}, "states_at_the_fermi_level_per_eV_per_atom": 0.34, "mean_states_per_eV_per_atom_in_ranges_from_the_fermi_level": {"−1.5 to 0 eV": 0.63, "−0.3 to 0 eV": 0.43, "0 to 0.3 eV": 0.36, "0 to 1.5 eV": 0.35}, "shares_at_the_fermi_level_percent": {"Nb 4d": 54, "Se 4p": 39, "Pt 5d": 3, "the rest": 4}, "states_at_the_fermi_level_per_eV_per_atom_of_its_element": {"Pt 5d": 0.09, "Nb 4d": 0.84, "Se 4p": 0.2}}, "ground_state": {"method": "r²SCAN+rVV10", "program": "our DFT code", "energy_above_hull_meV_per_atom": 78, "magnetic_order": "antiferromagnetic"}, "notes_on_the_results": {"notes": ["Part of Nb 4d lies far down, among the s bands, which pull its lower mark down to −8.2 eV, so that isn't given as a value.", "Within 1.5 eV of the Fermi level the density of states, per eV and atom and averaged over about 0.1 eV, is highest (0.87) at −1.30 eV. Within 1.5 eV of the Fermi level it is lowest (0.26) at +1.05 eV.", "The remaining notes are on the crystal's structure and ground state.", "Another structure of this formula, one from OQMD in space group C2/m too but with its atoms arranged differently, lies 72 meV per atom below the crystal.", "DFT often gives a metal weak moments that the real one lacks, so this one's may not be real.", "In its magnetic order, a distortion shifts atoms by up to 0.02 Å, which is averaged out in the structure that is given."]}, "run_times": {"this_property": ["Our DFT code, r²SCAN+rVV10 single point with density of states (18 atoms, 150 k-points, 800-point k-mesh for the density of states, spin-polarised): 6.2 min on 16 vCPUs (Intel Xeon)."]}}